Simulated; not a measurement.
{"formula": "NbRuRhAu", "space_group": "Pmmm", "property": "orbital make-up of the electronic states", "method": {"name": "r²SCAN, with Löwdin's projections of the states", "program": "our DFT code", "known_error": "In our tests on 61 crystals, our DFT code and VASP agreed within 0.05 eV on a centre and 1 point on a share nine times in ten, but another choice of orbitals often changes a share by 10 to 60% of itself, and typically moves a centre by 0.1 eV, or by 0.3 for an early metal's d and 0.7 for a metal's p."}, "notes": ["Our DFT code projects the states on free atoms' orbitals, made orthogonal by Löwdin's method, and our own script averages over energy, so counts and shares are approximate.", "A shell's centre is the mean energy of the middle 80% of its filled states, over all its element's atoms, and its marks are the means around their 10% and 90% points. Its count includes its share of the bonds, so a formally empty shell has one too.", "Energies are from the Fermi level, and states are counted down to −12 eV, or −17 for Nb 4d. A shell may have gaps between its marks, so its centre is a mean and needn't be a level. Weight in a distant band can pull a mark far out, and the centre too.", "Densities of states are of both spins, and are converged to about 5%, except beside narrow peaks and in dips. Those at the Fermi level are averaged over about 0.1 eV, so beside a steep edge they take in its tail.", "The rest of the states lies in shells that aren't named, such as most elements' outer s, or in no orbital, as between the atoms. Most metals' empty p shells aren't projected on, so their neighbours' counts and shares take in part of that weight.", "These states are calculated without spin–orbit coupling, which would split Au 5d."], "caution": "The crystal's structure or ground state is in some doubt; see the notes after the results.", "values": {"filled_shells": {"Nb 4d": {"electrons_per_atom": 4.1, "centre_eV": -3.25, "lower_mark_eV": -6.3, "upper_mark_eV": -1.0}, "Ru 4d": {"electrons_per_atom": 7.4, "centre_eV": -2.44, "lower_mark_eV": -5.4, "upper_mark_eV": -0.6}, "Rh 4d": {"electrons_per_atom": 8.3, "centre_eV": -2.84, "lower_mark_eV": -5.6, "upper_mark_eV": -0.9}, "Au 5d": {"electrons_per_atom": 9.4, "centre_eV": -5.63, "lower_mark_eV": -6.6, "upper_mark_eV": -2.7}}, "states_at_the_fermi_level_per_eV_per_atom": 0.71, "mean_states_per_eV_per_atom_in_ranges_from_the_fermi_level": {"−1.5 to 0 eV": 0.85, "−0.3 to 0 eV": 0.71, "0 to 0.3 eV": 0.56, "0 to 1.5 eV": 0.83}, "shares_at_the_fermi_level_percent": {"Ru 4d": 39, "Rh 4d": 36, "Au 5d": 11, "Nb 4d": 9, "the rest": 5}, "states_at_the_fermi_level_per_eV_per_atom_of_its_element": {"Nb 4d": 0.25, "Ru 4d": 1.11, "Rh 4d": 1.02, "Au 5d": 0.32}}, "structure": {"cell": {"a": 3.74, "b": 3.992, "c": 4.083}, "sites": [["Nb", "1a", 0, 0, 0], ["Ru", "1f", 0.5, 0.5, 0], ["Rh", "1d", 0.5, 0, 0.5], ["Au", "1g", 0, 0.5, 0.5]], "relaxed_in": "r²SCAN", "starting_structure": "a calculated one from the Alexandria database"}, "ground_state": {"method": "r²SCAN", "program": "our DFT code", "energy_above_hull_meV_per_atom": 67, "magnetic_order": "ferromagnetic"}, "notes_on_the_results": {"notes": ["Within 1.5 eV of the Fermi level the density of states, per eV and atom and averaged over about 0.1 eV, is highest (1.43) at +1.30 eV. Within 1.5 eV of the Fermi level it is lowest (0.29) at +0.45 eV.", "The remaining notes are on the crystal's structure and ground state.", "DFT often gives a metal weak moments that the real one lacks, so this one's may not be real.", "Spin–orbit coupling takes the ground state's largest spin moment from 0.23 to 0.16 μB."]}, "run_times": {"this_property": ["Our DFT code, r²SCAN single point with density of states (4 atoms, 810 k-points, 4,896-point k-mesh for the density of states, spin-polarised): 76 s on 16 vCPUs (Intel Xeon)."]}}